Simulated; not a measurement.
{"formula": "Pd3Au2In4", "space_group": "C2/m", "property": "Bader charges", "method": {"name": "r²SCAN, with Bader's analysis of the density", "program": "our DFT code", "known_error": "In our tests on over 100 crystals, our DFT code's and VASP's mean charges of an element differed by 0.01 e in the median, and by about 0.3 e at most, in perchlorates, where our DFT code's match a calculation with all the electrons."}, "notes": ["Sites are numbered by element in the order of the structure's list, and are given only where an element's atoms differ by 0.05 e or more.", "A Bader charge is not an oxidation state: in a salt it's usually smaller, and in an alloy it also counts how the atoms share the space.", "Our own script averages the atoms' charges, and gives any maximum of the density on a bond between two like atoms of a non-metal or metalloid to those atoms.", "Electrons between the atoms, as in an electride, count as an atom's unless the density has a maximum there.", "The values leave out spin–orbit coupling."], "structure": {"cell": {"a": 10.011, "b": 3.313, "c": 10.723, "beta": 108.66}, "sites": [["Pd", "2a", 0, 0, 0], ["Pd", "4i", 0.3726, 0, 0.3876], ["Au", "4i", 0.33, 0, 0.7966], ["In", "4i", 0.0989, 0, 0.396], ["In", "4i", 0.3624, 0, 0.1249]], "relaxed_in": "r²SCAN", "starting_structure": "a calculated one from the Alexandria database"}, "values": {"mean_charges_e": {"Pd": -0.47, "Au": -0.56, "In": 0.63}, "charges_of_unlike_sites_e": {"Pd1": -0.36, "Pd2": -0.52, "In1": 0.66, "In2": 0.6}, "mean_basin_volumes_Å3": {"Pd": 18.3, "Au": 21.0, "In": 17.9}}, "ground_state": {"method": "r²SCAN", "program": "our DFT code", "energy_above_hull_meV_per_atom": 66, "magnetic_order": "none"}, "run_times": {"this_property": ["Our DFT code, r²SCAN single point with Bader charges (9 atoms, 540 k-points): 14 s on 16 vCPUs (AMD EPYC)."]}}